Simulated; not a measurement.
{"formula": "Ba2CeAg2Se5", "space_group": "C2/m", "property": "band gap", "method": {"name": "HSE06, without phonons or spin–orbit coupling, but for the values that name the coupling", "program": "dft", "known_error": "In our three tests on gaps that end in an empty f level, HSE06 without spin–orbit coupling lay 0 to 1.1 eV above the measured optical gap."}, "notes": ["The change that spin–orbit coupling makes to the gap is from HSE06 made self-consistent with it.", "Coordinates of k are in the reciprocal axes of the conventional cell.", "The remaining notes are on the crystal's structure and ground state.", "r²SCAN leaves the 4f electron of trivalent Ce at the Fermi level, which can make an insulator a metal. A partly filled 4f shell has several states in r²SCAN, and a calculation can end in one that is up to 0.1 eV per atom above the lowest."], "caution": "The crystal's structure or ground state is in some doubt; see the notes after the results.", "values": {"band_gap_eV": 1.21, "gap_type": "indirect", "valence_top_at": "Γ", "conduction_bottom_at": "zone-boundary point k = (0.5, 0.5, 0)", "least_direct_gap_eV": 1.48, "least_direct_gap_at": "zone-boundary point k = (0, 0, 0.5)", "band_gap_with_spin_orbit_eV": 1.09, "least_direct_gap_with_spin_orbit_eV": 1.35}, "structure": {"cell": {"a": 14.311, "b": 4.369, "c": 10.175, "beta": 118.02}, "sites": [["Ag", "4i", 0.429, 0, 0.6945], ["Ba", "4i", 0.167, 0, 0.716], ["Ce", "2a", 0, 0, 0], ["Se", "2d", 0, 0.5, 0.5], ["Se", "4i", 0.1677, 0, 0.2972], ["Se", "4i", 0.3854, 0, 0.0551]], "relaxed_in": "r²SCAN+rVV10", "starting_structure": "a guess, made by putting other elements into another crystal's structure, and relaxing or resizing it with learned potentials"}, "ground_state": {"method": "r²SCAN+rVV10", "program": "dft", "energy_above_hull_meV_per_atom": 0, "band_gap_eV": 0.36, "magnetic_order": "none"}, "notes_on_the_results": {"notes": ["The remaining notes are on the crystal's structure and ground state.", "Its Ce comes out tetravalent, with no moment, which is doubtful in a compound without N, O, F or Cl: in our tests Ce was trivalent in all 30 such compounds that had a gap and a measured structure, though most of their formulas ask for that. So the real crystal, if it exists, may have moments on Ce, and then a narrower gap or none, whatever the method's usual error."]}, "run_times": {"this_property": ["HSE06 single point with band energies, 3 runs (10 atoms): from 1.8 min (24 k-points, bands at 5 k-points) to 3.2 min (54 k-points, bands at 6 k-points) on 16 vCPUs (AMD EPYC), summing to 7.2 min.", "r²SCAN+SOC single point with band energies (10 atoms, 48 k-points, with a search for the band edges over many further k-points): 18 s on 16 vCPUs (AMD EPYC).", "HSE06+SOC single point with band energies (10 atoms, 36 k-points, bands at 2 k-points): 11 min on 32 vCPUs (AMD EPYC).", "r²SCAN single point, 2 runs (10 atoms): 10 s (144 k-points) and 12 s (36 k-points) on 4 vCPUs (AMD EPYC).", "r²SCAN single point with band energies (10 atoms, 108 k-points, bands at 126 k-points): 20 s on 16 vCPUs (AMD EPYC).", "r²SCAN single point with band energies (10 atoms, 108 k-points, bands at 14 k-points): 31 s on 4 vCPUs (AMD EPYC).", "Together these used 7.9 vCPU-hours."]}}